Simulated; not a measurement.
{"formula": "GaAs", "space_group": "P6_3mc", "property": "self-trapping of a carrier as a small polaron", "of": {"carrier": "hole"}, "method": {"name": "r²SCAN supercell at one k-point, searched from several distortions in PBEsol, with the carrier's self-interaction avoided by taking its energy from an orbital of the distorted, neutral cell and its forces from a run with a twentieth of it", "program": "VASP 6.6.1, with our DFT code for the permittivities", "known_error": "In 34 cases in oxides and halides, of which only three were free holes, it agreed with measurement on whether a carrier traps itself."}, "notes": ["A starting distortion around a single atom was calculated for As and Ga."], "structure": {"cell": {"a": 3.994, "c": 6.587}, "sites": [["Ga", "2b", "1/3", "2/3", 0], ["As", "2b", "1/3", "2/3", 0.3739]], "relaxed_in": "r²SCAN", "starting_structure": "a calculated one from the Open Quantum Materials Database"}, "values": {"trapping_energy_eV": 0.0}, "ground_state": {"method": "r²SCAN", "program": "our DFT code", "energy_above_hull_meV_per_atom": 11, "magnetic_order": "none"}, "notes_on_the_results": {"notes": ["The supercell has 48 atoms, and its images lie 10.4 Å apart. In that cell, at one mean-value k-point, away from Γ, VASP relaxed two starting distortions with PBEsol, in which none bound the hole, and then the likeliest of them with r²SCAN. In r²SCAN, at that k-point, the undistorted cell's highest filled orbital is 73% on As and 27% on Ga, counting only what lies within spheres about the atoms.", "No self-trapped hole was found. From the likeliest starting structure it spread too far to count as localised in both functionals, even when the forces that it exerts on the atoms were artificially increased. So the trapping energy is given as 0. A large polaron, wider than the cell, isn't ruled out.", "The remaining notes are on the crystal's structure and ground state.", "The crystal lies 11 meV per atom above another structure of this formula, a measured one (COD 9008845) in space group F-43m.", "At its size, the gap in r²SCAN is typically 20 to 40% too narrow, by our tests, and can be under half the real one."]}, "run_times": {"this_property": ["Our DFT code, r²SCAN single point (4 atoms, 144 k-points): 5 s on 4 vCPUs (AMD EPYC).", "Our DFT code, r²SCAN DFPT Γ-point phonons, permittivity and Born charges with their ground state (4 atoms, 320 k-points, 1,152-point k-mesh for the density and further k-points of its own for the field's response): 88 s on 4 vCPUs (AMD EPYC)."]}}